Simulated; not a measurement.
{"formula": "BiAuS2", "space_group": "P1", "property": "relaxed structure and formation energy", "method": {"name": "r²SCAN+rVV10", "program": "dft"}, "notes": ["A learned potential took the relaxation's first steps, and DFT finished it. No distortion of lower symmetry was looked for, except any that an order of spins or orbitals brings, so the crystal may be unstable against one.", "The values with spin–orbit coupling rest on a further run, with no atom moved. All the others leave it out. In our tests on four compounds of Pb, formation energies lay 0.12 eV per atom below measured enthalpies on average without the coupling, and 0.03 below with it.", "The hull is built from a list of measured and predicted phases of these elements, in the same method. Most of those were relaxed by a learned potential and then loosely by DFT, which in a few left the potential's cell as it was.", "In our tests the cohesive energies of 22 transition metals missed by 0.4 eV per atom on average, and a compound carries its elements' errors in proportion.", "Without spin–orbit coupling, which lowers free atoms of Tl, Pb, Bi and Po, the cohesive energy is too high.", "A label such as Bi1 counts that element's sites, in the structure's order.", "The formation energy is relative to rhombohedral Bi, fcc Au and orthorhombic S₈.", "Its two gaps alone don't show whether spin–orbit coupling has inverted the bands.", "Without spin–orbit coupling, the gap in r²SCAN+rVV10 of a compound of Pb, Bi or Po can be far wider than the real one, as it is in PbTe and Bi₂Te₃.", "With spin–orbit coupling a gap in r²SCAN+rVV10 is usually too narrow, unless the bands are inverted, so it needn't be nearer the real one than the gap without."], "values": {"formation_energy_eV_per_atom": -0.207, "energy_above_hull_meV_per_atom": 99, "cohesive_energy_eV_per_atom": 3.34, "band_gap_eV": 1.01, "gap_is_direct": false, "least_direct_gap_eV": 1.09, "density_g_per_cm3": 7.53, "volume_Å3_per_atom": 25.9, "magnetic_order": "none", "formation_energy_with_spin_orbit_eV_per_atom": -0.13, "band_gap_with_spin_orbit_eV": 0.51, "least_direct_gap_with_spin_orbit_eV": 0.75, "dimensions_of_bonding": 3, "is_polar": true, "nearest_neighbours_Å": {"Au–S": 2.28, "Bi–S": 2.6}, "neighbours": {"Bi1": "5 S at 2.70 to 2.96 Å and 2 Au at 3.15 and 3.21 Å", "Bi2": "5 S (3 at 2.60 to 2.71 and 2 at 3.05 to 3.23 Å) and 1 Au at 3.14 Å [1 more S at 3.78 Å]", "Au1": "3 S (1 at 2.35, 1 at 2.36 and 1 at 2.68 Å, the nearest two 146° apart), 1 Au at 3.04 Å and 2 Bi at 3.14 and 3.21 Å", "Au2": "2 S at 2.28 and 2.34 Å (170° apart), 1 Au at 3.04 Å and 1 Bi at 3.15 Å [1 more S at 3.32 Å]", "S1": "3 Bi (1 at 2.60, 1 at 2.79 and 1 at 2.82 Å)", "S2": "1 Au at 2.36 Å and 4 Bi at 2.79 to 3.23 Å", "S3": "1 Au at 2.28 Å and 2 Bi at 2.70 and 2.71 Å", "S4": "3 Au (1 at 2.34, 1 at 2.35 and 1 at 2.68 Å, the nearest two 81° apart) and 1 Bi at 2.70 Å"}, "lowest_mixture_of_other_formulas": [{"formula": "Bi2S3", "space_group": "Pnma", "share_of_atoms": 0.625, "formation_energy_eV_per_atom": -0.454, "structure_is_from": "the Materials Project"}, {"formula": "AuS", "space_group": "C2/m", "share_of_atoms": 0.25, "formation_energy_eV_per_atom": -0.089, "structure_is_from": "our own calculations"}, {"formula": "Au", "share_of_atoms": 0.125}], "energy_above_that_mixture_meV_per_atom": 99}, "structure": {"cell": {"a": 4.075, "b": 6.488, "c": 8.155, "alpha": 81.27, "beta": 76.55, "gamma": 88.7}, "sites": [["Bi", "1a", 0, 0, 0], ["Bi", "1a", 0.2358, 0.8245, 0.4938], ["Au", "1a", 0.4454, 0.6381, 0.832], ["Au", "1a", 0.8789, 0.5238, 0.1476], ["S", "1a", 0.399, 0.0976, 0.2182], ["S", "1a", 0.6474, 0.9846, 0.7462], ["S", "1a", 0.7786, 0.5762, 0.4246], ["S", "1a", 0.9816, 0.4106, 0.8818]], "relaxed_in": "r²SCAN+rVV10", "before_relaxation": {"source": "a calculated one from the Alexandria database", "space_group": "P1", "cell": {"a": 4.124, "b": 6.679, "c": 8.314, "alpha": 83.81, "beta": 76.96, "gamma": 89.52}, "sites": [["Bi", "1a", 0, 0, 0], ["Bi", "1a", 0.2487, 0.8359, 0.4891], ["Au", "1a", 0.4176, 0.6267, 0.828], ["Au", "1a", 0.8752, 0.5247, 0.1482], ["S", "1a", 0.4028, 0.0898, 0.2158], ["S", "1a", 0.6374, 0.9583, 0.7499], ["S", "1a", 0.7817, 0.5927, 0.42], ["S", "1a", 0.9617, 0.3984, 0.8887]]}}, "notes_on_the_results": {"notes": ["Through its 5 S, Bi1 shares edges with 3 Bi, and corners with 4 Bi (Bi–S–Bi 106 to 163°) and 5 Au. Through its 5 S, Bi2 shares edges with 3 Bi, and corners with 4 Bi (Bi–S–Bi 106 to 163°) and 4 Au. Through its 3 S, Au1 shares corners with 6 Bi and 4 Au (Au–S–Au 81 to 108°). Through its 2 S, Au2 shares corners with 3 Bi and 2 Au (Au–S–Au 81 to 86°).", "Another structure of this formula, one built by analogy with a form of AgBiS₂, in space group P3_221, lies 43 meV per atom below the crystal. That structure has a formation energy of −0.251 eV per atom and 24.4 Å³ per atom, and is listed with 12 atoms in its primitive cell. On its own mesh of k-points, that structure's gap is 0.9 eV in r²SCAN+rVV10 (a full calculation, which looks between those k-points, may find it up to 1 eV narrower, or closed).", "No moments survive from a start with parallel spins.", "The band gap is indirect, from a point near k = (0.06, 0.13, 0.26) to the zone-boundary point k = (0, 0, 0.5). At their nearest, the two edges' k-points lie 0.28 Å⁻¹ apart. The least direct gap lies at the zone-boundary point k = (0, 0, 0.5). Here k is in the reciprocal axes of the conventional cell."], "on_the_method": {"known_error": "On compounds with a large volume per atom in our tests, it missed measured formation enthalpies by 0.06 eV per atom and volumes by 1.7% on average. Its competing phases and elements may have used any of our builds. Put on one zero, their energies agreed within 0.13 meV per atom in nine of ten, but about one magnetic run in fifty ended in another state."}}, "run_times": {"relaxation_and_ground_state": ["The learned potential PET-MAD, first guess at the structure, which DFT may not use (8 atoms): 10 s on 4 vCPUs (AMD EPYC).", "r²SCAN+rVV10 single point, 2 runs (8 atoms): 13 s (36 k-points) and 30 s (54 k-points, spin-polarised) on 4 vCPUs (Intel Xeon).", "r²SCAN+rVV10 single point (8 atoms, 192 k-points): 11 s on 16 vCPUs (AMD EPYC).", "r²SCAN+rVV10 relaxation (8 atoms, 54 k-points, 9 steps): 15 s on 16 vCPUs (AMD EPYC).", "r²SCAN+rVV10 single point with band energies (8 atoms, 54 k-points, bands at 187 k-points): 8 s on 16 vCPUs (AMD EPYC).", "r²SCAN+rVV10 single point with band energies (8 atoms, 54 k-points, bands at 44 k-points): 20 s on 4 vCPUs (Intel Xeon).", "r²SCAN+rVV10+SOC single point with band energies, 2 runs (8 atoms, 36 k-points): 7 s (bands at 13 k-points) and 7 s (with a search for the band edges over many further k-points) on 16 vCPUs (AMD EPYC).", "Together these used 18 vCPU-minutes."]}}